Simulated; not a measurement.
{"formula": "C16H20Cl2CuN8O6", "space_group": "P-1", "property": "band gap", "method": {"name": "HSE06, without phonons or spin–orbit coupling", "program": "dft", "known_error": "In our tests on nine magnetic oxides of copper, HSE06's gap was always wider than the measured one, by 1.4 eV on average."}, "notes": ["Excitations within a partly filled d shell can absorb light far below this gap.", "Coordinates of k are in the reciprocal axes of the conventional cell.", "The remaining notes are on the crystal's structure and ground state.", "r²SCAN binds monovalent Cu in oxides too weakly against divalent Cu and the metal, by about 0.1 eV for each Cu atom in our test against measurement. So it makes Cu₂O unstable against CuO and Cu, though the real one is stable. r²SCAN binds monovalent Cu in halides too weakly against divalent Cu and the metal, by 0.3 to 0.5 eV for each Cu atom in our tests against measurement. So it makes the real CuCl, CuBr and CuI unstable, and halides with less Cu too stable.", "r²SCAN+rVV10 can choose the wrong magnetic order, or give one to a crystal that really has none."], "caution": "The crystal's structure or ground state is in some doubt; see the notes after the results.", "values": {"band_gap_eV": 3.48, "gap_type": "direct", "valence_top_at": "zone-boundary point k = (0, 0.5, 0)", "conduction_bottom_at": "zone-boundary point k = (0, 0.5, 0)", "least_direct_gap_eV": 3.48, "sizes_of_the_largest_moments_within_atomic_spheres_μB": {"Cu": 0.7}}, "structure": {"cell": {"a": 7.579, "b": 7.993, "c": 9.847, "alpha": 98.8, "beta": 103.18, "gamma": 118.6}, "sites": [["Cu", "1a", 0, 0, 0], ["C", "2i", 0.1068, 0.2625, 0.4947], ["C", "2i", 0.203, 0.6715, 0.2974], ["C", "2i", 0.2382, 0.3926, 0.2183], ["C", "2i", 0.3742, 0.3111, 0.2276], ["C", "2i", 0.379, 0.84, 0.7506], ["C", "2i", 0.411, 0.0483, 0.1485], ["C", "2i", 0.4143, 0.579, 0.6753], ["C", "2i", 0.4504, 0.2977, 0.6], ["O", "2i", 0.05, 0.2973, 0.1369], ["O", "2i", 0.3554, 0.6356, 0.0063], ["O", "2i", 0.3706, 0.1245, 0.5294], ["N", "2i", 0.2906, 0.1264, 0.1405], ["N", "2i", 0.2915, 0.6566, 0.6635], ["N", "2i", 0.3325, 0.3883, 0.5898], ["N", "2i", 0.3344, 0.5836, 0.3091], ["H", "2i", 0.011, 0.1724, 0.5529], ["H", "2i", 0.052, 0.3589, 0.464], ["H", "2i", 0.0929, 0.1625, 0.3991], ["H", "2i", 0.0617, 0.5785, 0.3235], ["H", "2i", 0.1509, 0.6705, 0.1846], ["H", "2i", 0.2763, 0.4936, 0.9537], ["H", "2i", 0.2805, 0.9043, 0.7433], ["H", "2i", 0.2973, 0.8222, 0.3731], ["H", "2i", 0.3432, 0.8993, 0.0762], ["H", "2i", 0.5041, 0.6754, 0.0481], ["Cl", "2i", 0.1452, 0.1682, 0.8389]], "relaxed_in": "r²SCAN+rVV10", "starting_structure": "a measured one from the Crystallography Open Database"}, "ground_state": {"method": "r²SCAN+rVV10", "program": "dft", "energy_above_hull_meV_per_atom": 189, "band_gap_eV": 1.43, "magnetic_order": "ferromagnetic", "kind_of_order_is_decided_in_this_method": false}, "notes_on_the_results": {"notes": ["Both edges belong to the majority spin.", "The valence bands are as high at a point near k = (0, 0.33, −0.33), to within 0.01 eV.", "The remaining notes are on the crystal's structure and ground state.", "Its volume ends 7% smaller than in the measured structure from which it began. The calculation leaves out thermal and zero-point expansion.", "The magnetic order is undecided, since the lowest states are too close to rank with confidence. The spins lie 7.6 Å or more apart and hardly couple, so they would be paramagnetic at all but the lowest temperatures."]}, "run_times": {"this_property": ["HSE06 single point with band energies (53 atoms, 18 k-points, bands at 6 k-points, spin-polarised): 56 s on 16 vCPUs (AMD EPYC)."]}}